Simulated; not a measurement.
{"subject": "Diffusion of one Ni adatom on Cu(100) under 1.5% of biaxial compression", "series": ["Adatoms on Cu(100) under 1.5% of biaxial compression, in which the adatom changes", "Ni adatoms on Cu(100), under strain, in which the biaxial strain changes"], "substrate": "The cell has Cu₈₀ and one adatom, in 9.92 × 9.92 Å at 90°, and is 22.6 Å high. It was cut from the fcc crystal (a = 3.561 Å in r²SCAN+rVV10), with close-packed rows along x, and its lowest 32 atoms are held. The clean slab was relaxed in each semilocal method, also from one random shake, which found nothing lower by over 0.02 eV. No other reconstruction was tried, whatever the real face does.", "method": {"r²SCAN+rVV10": "Plane-wave PAW in the DFT code, with a cutoff of 510 eV (the middle of a smooth one), 3 × 3 k-points centred on Γ, Gaussian smearing of 0.15 eV extrapolated to zero, and a dipole correction. Spin is collinear, with a free moment. Each site and saddle is converged to 0.03 eV/Å on DFT's own forces, and each saddle's DFT curvature along its path is negative or nearly zero, unless a doubt says otherwise. Forces had an SCF tolerance of 1e-6 eV an atom, which is looser than the default. Each energy had the default, and the program's search for lower electronic states.", "PBEsol": "Converged in the same way at its own lattice constant (+0.1%), with a cutoff of 420 eV. Its points began at r²SCAN+rVV10's, and it had no search of its own for other sites or paths.", "RPBE": "Converged in the same way at its own lattice constant (+3.2%), with a cutoff of 420 eV. Its points began at r²SCAN+rVV10's, and it had no search of its own for other sites or paths.", "search": "The learned potential PET-OMat-S v1.0.0 and then PET-MAD-S v1.6.0, corrected to this case's 13 r²SCAN+rVV10 points, proposed the structures. From 3 unlike places it found 1 site and traced 1 path between sites, and 2 exchanges with one surface atom, of which DFT followed the lowest if it came within about 0.6 eV of the hops. Every energy here is DFT's, but which sites a saddle joins, and the stability of each point in other directions, rest on that corrected potential.", "left_out": "The energies have no zero-point or thermal part, and no spin–orbit coupling. The cell is neutral, and the surface has no defects but those named."}, "known_errors": ["No measurement on a strained, capped, alloyed or partly covered metal was compared. Against 87 measured barriers on flat faces, mostly of metals, r²SCAN+rVV10's median error is 26% (0.08 eV), more often too high than too low, which misses our mark of 20%. Between cases that share an adatom or a substrate and differ by over 0.1 eV, it has the right order in 169 of 186 pairs, with a mean error of 47% of the mean difference. The measurements have errors too, and those of different laboratories sometimes differ severalfold. On the 67 that all three have, the median errors are 25% in r²SCAN+rVV10, 26% in PBEsol and 19% in RPBE.", "Against 26 measured adsorption energies of metal atoms, nearly all on metals, r²SCAN+rVV10's median error is 26% (0.53 eV; always guessing the measured median gives 15%), and it binds too strongly in 21. That misses our mark of 10%.", "A harder search from other starts, begun on another potential, was made for 24 random cases of this sort. It changed none of 31 barriers by over 0.03 eV, and 2 more had a value in only one of the searches. Rearranged structures are only met by chance, and it met one over 0.1 eV below the usual search's lowest in 1 of those cases. In one its lowest site was 1.6 eV (20%) higher.", "In 15 random cases on flat metals, two more layers with a finer k-mesh and more vacuum changed barriers by a mean of 0.01 eV (2% of their mean size) and at most 0.03 eV, and adsorption energies by a mean of 0.04 eV (1% or less of their mean size) and at most 0.14 eV. In 1 case the larger cell gave no barrier. In one more the two cells' lowest sites were unlike structures, 2.8 eV apart.", "In 11 random cases on flat metals, a wider cell changed barriers by a mean of 0.01 eV (3% of their mean size) and at most 0.07 eV, and adsorption energies by a mean of 0.04 eV (1% of their mean size) and at most 0.11 eV. In one more the two cells' lowest sites were unlike structures, 1.1 eV apart."], "meanings": "An adsorption energy is from the clean slab and the free atom, and is negative where the atom binds. A barrier for hopping is the highest saddle on the lowest route that was found from the adatom's lowest site to a copy of it, less that site's energy. A structure counts as rearranged, and not as a site, if an atom of the slab has left its place, or if the adatom lies over 2 Å below where it would touch the slab from above (by covalent radii). In an exchange the adatom takes a surface atom's place, and that atom becomes the adatom. Its barrier also counts from the lowest site.", "energies_eV": {"barrier for hopping, in the easiest direction": {"r²SCAN+rVV10": 0.627, "PBEsol": 0.814, "RPBE": 0.713}, "barrier for exchange with a surface atom": {"r²SCAN+rVV10": 0.991, "PBEsol": 0.972, "RPBE": 0.828}, "adsorption energy": {"r²SCAN+rVV10": -3.407, "PBEsol": -4.077, "RPBE": -2.944}}, "agreement_between_methods": ["The barrier for hopping spans 0.187 eV among these 3 methods, or 26% of their mean size.", "The adsorption energy spans 1.133 eV among these 3 methods, or 33% of their mean size.", "Of the easiest hop and exchange, the easiest hop is lower in r²SCAN+rVV10, PBEsol and RPBE.", "They agree on the sign of each energy that more than one of them gives."], "rates_per_second": {"about": "At 25, 100, 250 and 400 °C, for crossing one copy of that saddle from the site that its barrier counts from, by transition-state theory with no tunnelling or recrossing. Every method takes r²SCAN+rVV10's prefactors, which treat the adatom alone, on a held slab, as a quantum harmonic oscillator. The prefactors haven't been checked against measurements, and an error of 0.1 eV in a barrier changes a rate 49-fold at 25 °C and 5.6-fold at 400 °C.", "hopping, in the easiest direction": {"prefactor": "3.7e12, 3.7e12, 3.7e12, 3.7e12 (from vibrations of 3.8, 4.3 and 5.3 THz at the site, and 3.9 and 6.0 THz across the saddle)", "r²SCAN+rVV10": "9.4e1, 1.3e4, 3.4e6, 7.4e7", "PBEsol": "6.5e-2, 3.8e1, 5.3e4, 3.0e6", "RPBE": "3.3e0, 8.7e2, 5.0e5, 1.7e7", "fastest_over_slowest": "1.4e3, 3.4e2, 63, 25"}, "exchange with a surface atom": {"prefactor": "3.7e12, 3.7e12, 3.7e12, 3.7e12 (assumed to be that for hopping in the easiest direction, so these rates may be tenfold off or more)", "r²SCAN+rVV10": "6.6e-5, 1.5e-1, 1.0e3, 1.4e5", "PBEsol": "1.4e-4, 2.8e-1, 1.6e3, 1.9e5", "RPBE": "3.7e-2, 2.4e1, 3.9e4, 2.3e6", "fastest_over_slowest": "5.7e2, 1.6e2, 37, 17"}}, "routes_in_r²SCAN+rVV10": {"barrier for hopping, in the easiest direction": "Routes of this height span the whole plane. On the corrected potential one of them has 1 move, of 2.5 Å, and advances by (2.5, 0.0) Å.", "barrier for exchange with a surface atom": "On the corrected potential the Cu atom that is pushed out ends 3.4 Å from where the adatom was."}, "sites_and_saddles_in_r²SCAN+rVV10": {"lowest site": {"place": "a fourfold hollow", "nearest_neighbours_A": "4 Cu at 2.36", "height_over_the_clean_slab's_outermost_atom_A": 1.58, "most_displaced_atom_of_the_slab": "Cu, by 0.04 Å", "adatom's_Bader_charge_e": 0.02, "adatom's_Hirshfeld_moment_muB": 0.96, "cell's_moment_muB": 0.85, "change_in_the_work_function_eV": -0.19, "atoms_around_the_adatom_A": "Ni 0.00 0.00 0.00; Cu 1.26 -1.26 -1.55; Cu 1.26 1.26 -1.55; Cu -1.26 1.26 -1.55; Cu -1.26 -1.26 -1.55; Cu 0.00 0.00 -3.36; Cu 2.47 0.00 -3.35; Cu 0.00 -2.47 -3.35; Cu 0.00 2.48 -3.35; Cu -2.48 0.00 -3.35"}, "saddle of the hop": {"energy_over_the_lowest_site_eV": 0.627, "place": "a bridge", "nearest_neighbours_A": "2 Cu at 2.28", "height_over_the_clean_slab's_outermost_atom_A": 1.82, "most_displaced_atom_of_the_slab": "Cu, by 0.07 Å", "adatom's_Bader_charge_e": 0.07, "adatom's_Hirshfeld_moment_muB": 1.11, "cell's_moment_muB": 1.07, "change_in_the_work_function_eV": -0.29, "adatom's_rough_share_of_the_motion_along_the_path": 0.94, "atoms_around_the_adatom_A": "Ni 0.00 0.00 0.00; Cu -1.29 0.01 -1.88; Cu 1.29 0.01 -1.88; Cu -1.23 -2.44 -1.77; Cu 1.23 -2.44 -1.77; Cu -1.23 2.45 -1.77; Cu 1.23 2.45 -1.77; Cu 0.00 -1.24 -3.62; Cu 0.00 1.25 -3.62; Cu -3.73 0.01 -1.83; Cu 3.73 0.01 -1.83"}, "saddle of the exchange": {"energy_over_the_lowest_site_eV": 0.991, "nearest_neighbours_A": "2 Cu at 2.25, 1 Cu at 2.27, 1 Cu at 2.45, 1 Cu at 2.69", "height_over_the_clean_slab's_outermost_atom_A": 0.99, "most_displaced_atom_of_the_slab": "Cu, by 1.46 Å, with its neighbours 2 Cu at 2.27, 1 Ni at 2.27, 1 Cu at 2.49, 1 Cu at 2.69 Å", "adatom's_Bader_charge_e": -0.01, "adatom's_Hirshfeld_moment_muB": 0.82, "cell's_moment_muB": 0.67, "change_in_the_work_function_eV": 0.03, "adatom's_rough_share_of_the_motion_along_the_path": 0.48, "atoms_around_the_adatom_A": "Ni 0.00 0.00 0.00; Cu -0.96 1.77 -1.01; Cu 1.77 -0.96 -1.01; Cu -1.61 -1.61 -0.04; Cu 1.60 1.60 -0.95; Cu 0.34 0.34 -2.65; Cu 0.44 -2.10 -2.75; Cu -2.10 0.45 -2.75; Cu -0.70 -3.44 -1.01; Cu -3.44 -0.70 -1.01; Cu -2.01 -2.00 -2.66; Cu 1.73 -3.39 -1.01; Cu -3.39 1.73 -1.01; Cu 0.39 2.85 -2.78; Cu 2.85 0.39 -2.78"}, "end of the exchange": {"nearest_neighbours_A": "1 Cu at 2.35, 1 Cu at 2.44, 5 Cu at 2.45, 2 Cu at 2.49", "height_over_the_clean_slab's_outermost_atom_A": -0.07, "most_displaced_atom_of_the_slab": "Cu, by 2.30 Å, with its neighbours 1 Ni at 2.35, 2 Cu at 2.38, 1 Cu at 2.41 Å", "place": "in the place of the atom that it pushed out", "adatom's_Bader_charge_e": -0.1, "adatom's_Hirshfeld_moment_muB": 0.0, "change_in_the_work_function_eV": -0.15, "atoms_around_the_adatom_A": "Ni 0.00 0.00 0.00; Cu -1.17 -1.17 1.67; Cu 1.24 1.24 -1.70; Cu 0.00 2.45 0.07; Cu 2.45 0.00 0.07; Cu -1.24 -1.24 -1.72; Cu 1.25 -1.24 -1.71; Cu -1.24 1.25 -1.71; Cu 0.04 -2.49 0.09; Cu -2.49 0.04 0.09; Cu -2.47 -2.47 0.11; Cu 2.48 2.48 0.07; Cu 2.50 -2.48 0.07; Cu -2.48 2.50 0.07; Cu 0.00 0.00 -3.52"}}, "clean_surface": {"work_function_eV": {"r²SCAN+rVV10": 4.64, "PBEsol": 4.67, "RPBE": 4.32}, "top_layer's_d_band_centre_from_the_Fermi_level_eV": {"r²SCAN+rVV10": {"Cu": -2.54}}}, "free_atom": {"moment_muB": {"r²SCAN+rVV10": 2.0, "PBEsol": 2.0, "RPBE": 2.0}}, "run_times": ["r²SCAN+rVV10 relaxation of a bulk metal in the DFT code (1 atoms): 8 s on 8 vCPUs (AMD EPYC).", "r²SCAN+rVV10 relaxation of a clean slab (80 atoms): 369 s on 16 vCPUs (AMD EPYC).", "search for sites and paths on the learned potential PET-OMat-S v1.0.0 (81 atoms): 69 s on 8 vCPUs (Intel Xeon).", "r²SCAN+rVV10 single points that steer the search in the DFT code, 3 runs (81 atoms): 374 to 640 s each on 16 vCPUs (AMD EPYC, AMD EPYC 9755, Intel Xeon).", "search for sites and paths on the learned potential PET-MAD-S v1.6.0, corrected to the DFT points so far, 2 runs (81 atoms): 237 to 251 s each on 8 vCPUs (AMD EPYC).", "r²SCAN+rVV10 points that settle a minimum, and its search for lower states, in the DFT code, 2 runs (81 atoms): 772 to 1,724 s each on 16 vCPUs (Intel Xeon).", "r²SCAN+rVV10 points that settle a saddle, and its search for lower states, in the DFT code, 2 runs (81 atoms): 1,433 to 2,443 s each on 16 vCPUs (AMD EPYC, Intel Xeon).", "r²SCAN+rVV10 single point of a clean slab, with the search for lower states, in the DFT code (80 atoms): 1,040 s on 16 vCPUs (Intel Xeon).", "r²SCAN+rVV10 states of a free atom in the DFT code (1 atoms): 150 s on 8 vCPUs (AMD EPYC).", "r²SCAN+rVV10 single points for the adatom's vibrations in the DFT code, 2 runs (81 atoms): 1,740 to 5,460 s each on 16 vCPUs (AMD EPYC, Intel Xeon).", "PBEsol relaxation of a bulk metal in the DFT code (1 atoms): 7 s on 8 vCPUs (AMD EPYC).", "PBEsol relaxation of a clean slab, 2 runs (80 atoms): 28 to 242 s each on 16 vCPUs (AMD EPYC).", "PBEsol single point of a clean slab, with the search for lower states, in the DFT code (80 atoms): 342 s on 16 vCPUs (AMD EPYC).", "PBEsol states of a free atom in the DFT code (1 atoms): 58 s on 8 vCPUs (AMD EPYC).", "PBEsol points that settle a minimum, and its search for lower states, in the DFT code (81 atoms): 598 s on 16 vCPUs (Intel Xeon).", "PBEsol points that settle a saddle, and its search for lower states, in the DFT code, 2 runs (81 atoms): 679 to 1,138 s each on 16 vCPUs (Intel Xeon).", "RPBE relaxation of a bulk metal in the DFT code (1 atoms): 6 s on 8 vCPUs (AMD EPYC).", "RPBE relaxation of a clean slab, 2 runs (80 atoms): 22 to 337 s each on 16 vCPUs (AMD EPYC).", "RPBE single point of a clean slab, with the search for lower states, in the DFT code (80 atoms): 310 s on 16 vCPUs (AMD EPYC).", "RPBE states of a free atom in the DFT code (1 atoms): 18 s on 8 vCPUs (AMD EPYC).", "RPBE points that settle a minimum, and its search for lower states, in the DFT code (81 atoms): 632 s on 16 vCPUs (Intel Xeon).", "RPBE points that settle a saddle, and its search for lower states, in the DFT code, 2 runs (81 atoms): 854 to 864 s each on 16 vCPUs (Intel Xeon)."]}